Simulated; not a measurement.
{"material": "amorphous SiO₂/largely crystalline HfO₂ with an oxide layer of 75% Y and 25% Li", "family": "dipole layers between amorphous silica and largely crystalline hafnia", "design": {"dopant": "Li", "codopant": "Y", "share": 75}, "added_cations_1e14_per_cm2": {"Li": 1.81, "Y": 5.44}, "method": "Learned potentials made this structure. NEP89 quenched the two films, and PET-MAD relaxed them, and then, with every mass set to 25 u, melted the middle of the stack at 5000 K, held it at 3200 K for 4.5 ps, cooled it to 1400 K in 9 ps and then to 100 K, and relaxed it. r²SCAN at 500 eV (PAW, Γ point, dipole correction) then relaxed it for up to 12 steps, towards 0.12 eV/Å. Atoms tagged 0 stayed where the potentials put them, and those tagged 2 moved as one body. The undoped stacks' and crystalline oxides' values were calculated beforehand in the DFT code, with the same PAW files. A threshold shift is the vacuum step of a blank, which is the same stack with a layer of HfO₂, less this stack's.", "check_against_measurements": "This method missed its check: for six elements, differences between mean shifts were 0.32 V off, where 0.25 was allowed and predicting no change gives 0.44. That supports a large change's direction, and not its size. The other quantities are unchecked. No measured shift was compared for Li. Measured with Y alone, in other stacks: −0.14 V for 0.1 nm of its oxide, and −0.22 V for 0.7 nm (Zheng et al., IEEE Transactions on Electron Devices, 2022).", "limits": "There is no silicon channel, gate metal or fixed charge, and the layer was put at the interface by hand. The potentials have no explicit long-range electrostatics. PET-MAD's energies favour large dipoles more than r²SCAN's do, so it probably exaggerates differences between layers. The slab's free faces can set its gap. The melt's height is fixed by an assumed volume for each oxide, which the added thickness mostly repeats.", "note": "This is one small glass. Its step scatters from glass to glass by 0.6 to 1.2 V, depending on the layer, so only the mean of many is a prediction. A state's shares are as the DFT code divides it among the atoms, and another division would give other shares.", "zero_of_the_shifts": "The blank only adds HfO₂ to HfO₂, which should shift nothing, yet its vacuum step lies 0.26 ± 0.05 V from that of the stack with no layer, for an unknown cause. So the zero of these shifts is unsure by about that much, and those from the blank were mostly more negative than the measured ones.", "threshold_shift_of_all_cells_V": {"mean": -0.529, "standard_error": 0.073, "cells": 128, "mean_from_the_stack_with_no_layer": -0.265}, "r2SCAN": {"vacuum_step_hafnia_less_silica_eV": -1.948, "slab_gap_eV": 3.913, "highest_filled_state_shares": {"Si": 0.0, "O": 0.95, "Hf": 0.02, "Y": 0.02, "Li": 0.0}, "lowest_empty_state_shares": {"Si": 0.0, "O": 0.39, "Hf": 0.61, "Y": 0.0, "Li": 0.0}, "threshold_shift_V": 0.031, "largest_force_left_eV_per_angstrom": 1.085, "dopants": {"Li": {"effective_coordination_number": 3.29, "oxygen_bond_angstrom": 1.965, "share_of_its_oxygens_on_Si": 0.14, "share_of_its_oxygens_on_Hf": 0.86}, "Y": {"effective_coordination_number": 5.07, "oxygen_bond_angstrom": 2.236, "share_of_its_oxygens_on_Si": 0.46, "share_of_its_oxygens_on_Hf": 0.54}}, "Si_O_Si_bridges": 44, "oxygens_on_one_Si": 8, "O_O_bonds": 0}, "structure_from_the_learned_potentials": {"cell_angstrom": [10.5, 10.5, 29.0], "elements": "Si Si O O Si O Si O O O O O Si O O O Si O O O O Si O O Si O O O O O Si O O O O O O Si O O Si O O O Si O O O O O O Si O Si O O O Si O Si Si O Si Si Si Si Si O Si O Si O O O O Hf O Hf O O Hf O O Hf Hf Hf O Hf Hf O Hf O O O O O O O O Hf Hf O O O Hf Hf O Hf O O O O O Hf O O Hf Hf O O O Hf O O O O O Hf O O O Hf Hf O O O O Hf Hf Hf O O O O O O O O O Y Y Y O Y O Li O O Y O Li Y", "tags": "111011001010100101001111001110011000111011100111001000000111101000000110222122221111121121111222212122212212221121122211112111211122212211212121111111111111111111", "positions_angstrom": [[0.013, 7.267, 11.587], [9.399, 3.157, 11.635], [9.676, 7.375, 10.183], [8.092, 8.083, 7.894], [0.337, 3.145, 9.194], [4.173, 6.432, 11.775], [3.524, 4.917, 7.919], [3.116, 3.634, 6.975], [1.746, 0.036, 10.348], [4.098, 6.416, 5.428], [5.136, 0.388, 13.278], [0.769, 2.7, 5.998], [0.487, 10.268, 11.356], [2.774, 8.664, 6.397], [2.64, 6.227, 7.56], [7.748, 1.592, 9.716], [5.498, 5.743, 6.06], [0.925, 4.375, 10.032], [1.29, 6.825, 5.472], [4.812, 10.078, 5.992], [2.992, 8.258, 10.313], [4.795, 3.45, 10.224], [9.638, 6.618, 12.714], [5.645, 8.488, 12.495], [6.309, 0.128, 6.186], [5.06, 5.32, 7.566], [6.236, 6.182, 13.534], [4.177, 3.217, 11.701], [3.658, 4.396, 9.47], [6.863, 2.955, 7.629], [2.055, 2.389, 6.955], [5.159, 2.096, 9.386], [1.565, 6.526, 11.667], [10.346, 6.828, 7.813], [1.585, 2.335, 8.513], [8.13, 5.674, 8.907], [0.57, 0.74, 12.615], [8.224, 0.802, 11.024], [7.025, 10.339, 11.461], [6.619, 6.899, 6.004], [0.663, 2.004, 13.61], [10.081, 2.349, 10.403], [6.814, 6.582, 11.012], [3.594, 10.123, 8.427], [2.75, 7.057, 6.167], [8.557, 4.48, 11.266], [6.212, 4.229, 10.221], [4.437, 10.311, 10.83], [6.418, 1.572, 5.426], [9.166, 7.465, 5.572], [8.418, 1.958, 12.201], [3.431, 10.082, 6.82], [10.021, 4.987, 6.061], [7.791, 7.989, 6.286], [2.642, 0.963, 6.456], [6.151, 4.342, 5.452], [6.517, 0.387, 7.771], [2.904, 7.53, 11.771], [9.497, 10.367, 10.718], [3.166, 9.833, 9.956], [5.537, 10.071, 11.97], [9.66, 3.036, 7.982], [7.444, 5.235, 10.327], [9.029, 7.041, 8.733], [10.364, 6.546, 6.202], [6.956, 3.012, 5.996], [6.589, 1.735, 8.656], [8.534, 3.008, 5.599], [9.867, 3.431, 6.407], [0.097, 3.386, 12.741], [5.722, 6.86, 12.183], [7.341, 9.453, 5.733], [5.858, 7.436, 23.567], [8.25, 9.185, 21.56], [3.05, 0.435, 23.515], [5.373, 3.657, 17.833], [5.529, 2.186, 21.756], [9.667, 0.432, 22.046], [5.857, 0.436, 23.568], [3.001, 9.187, 21.558], [0.118, 7.47, 17.246], [2.219, 2.397, 13.679], [3.973, 7.139, 15.85], [2.936, 2.064, 19.503], [2.605, 5.619, 15.861], [7.002, 9.185, 23.145], [9.488, 5.78, 17.799], [8.259, 2.33, 19.331], [4.416, 7.436, 22.041], [8.42, 4.49, 15.165], [2.849, 9.351, 19.364], [3.845, 7.392, 19.739], [4.296, 0.467, 15.655], [5.529, 5.685, 21.755], [3.0, 2.187, 21.558], [0.608, 0.432, 23.571], [3.0, 5.689, 21.559], [4.277, 3.876, 19.887], [8.298, 3.937, 23.519], [0.337, 4.169, 17.981], [1.753, 5.683, 23.146], [5.857, 3.937, 23.569], [0.278, 9.184, 21.758], [4.166, 5.354, 17.729], [7.003, 5.685, 23.146], [1.753, 2.183, 23.146], [9.434, 3.982, 19.932], [7.002, 2.185, 23.146], [0.608, 3.934, 23.574], [3.048, 3.936, 23.514], [6.568, 1.91, 18.333], [9.425, 7.48, 19.967], [8.25, 2.187, 21.561], [8.285, 5.76, 19.431], [4.106, 9.399, 17.806], [3.05, 7.436, 23.517], [9.666, 7.433, 22.046], [4.417, 3.937, 22.041], [1.682, 0.578, 19.322], [1.71, 3.722, 19.398], [9.177, 7.963, 15.663], [2.985, 5.495, 19.425], [0.278, 5.684, 21.759], [4.025, 2.113, 17.815], [7.044, 4.315, 18.801], [9.275, 9.137, 17.862], [0.277, 2.184, 21.761], [5.317, 0.513, 17.351], [1.098, 6.833, 15.679], [1.547, 3.967, 16.511], [0.61, 7.433, 23.57], [1.754, 9.182, 23.145], [9.666, 3.933, 22.047], [6.971, 7.241, 19.099], [8.299, 7.436, 23.52], [8.299, 0.434, 23.518], [4.226, 0.444, 19.954], [8.111, 9.01, 19.484], [4.417, 0.437, 22.043], [7.868, 9.338, 16.342], [5.528, 9.186, 21.755], [9.008, 0.461, 19.829], [8.25, 5.688, 21.561], [9.422, 2.609, 17.717], [5.502, 3.458, 15.858], [1.483, 6.026, 18.241], [6.338, 8.262, 15.804], [7.141, 0.636, 15.951], [0.554, 8.758, 11.889], [4.261, 2.199, 14.278], [5.19, 7.519, 17.668], [8.351, 6.366, 14.35], [3.012, 8.43, 13.072], [8.437, 2.516, 15.677], [1.334, 8.691, 18.286], [5.127, 5.208, 14.622], [6.717, 9.599, 18.107], [10.247, 1.766, 14.878], [4.416, 8.948, 14.611], [3.243, 4.835, 14.17], [0.157, 10.332, 18.59], [2.271, 4.322, 12.031]]}, "structure_after_r2SCAN": {"cell_angstrom": [10.5, 10.5, 29.0], "elements": "Si Si O O Si O Si O O O O O Si O O O Si O O O O Si O O Si O O O O O Si O O O O O O Si O O Si O O O Si O O O O O O Si O Si O O O Si O Si Si O Si Si Si Si Si O Si O Si O O O O Hf O Hf O O Hf O O Hf Hf Hf O Hf Hf O Hf O O O O O O O O Hf Hf O O O Hf Hf O Hf O O O O O Hf O O Hf Hf O O O Hf O O O O O Hf O O O Hf Hf O O O O Hf Hf Hf O O O O O O O O O Y Y Y O Y O Li O O Y O Li Y", "tags": "111011001010100101001111001110011000111011100111001000000111101000000110222122221111121121111222212122212212221121122211112111211122212211212121111111111111111111", "positions_angstrom": [[-0.037, 7.262, 11.532], [9.418, 3.13, 11.581], [9.624, 7.494, 10.154], [8.092, 8.083, 7.894], [0.31, 3.104, 9.171], [4.092, 6.311, 11.672], [3.524, 4.917, 7.919], [3.116, 3.634, 6.975], [1.672, -0.261, 10.289], [4.098, 6.416, 5.428], [4.84, 0.197, 13.249], [0.769, 2.7, 5.998], [0.478, 10.174, 11.41], [2.774, 8.664, 6.397], [2.64, 6.227, 7.56], [7.674, 1.554, 9.802], [5.498, 5.743, 6.06], [0.824, 4.377, 9.985], [1.29, 6.825, 5.472], [4.812, 10.078, 5.992], [3.16, 8.093, 10.016], [4.783, 3.435, 10.194], [9.652, 6.414, 12.562], [5.585, 8.358, 12.327], [6.309, 0.128, 6.186], [5.06, 5.32, 7.566], [6.03, 6.027, 13.49], [4.22, 3.242, 11.7], [3.613, 4.383, 9.478], [6.863, 2.955, 7.629], [2.055, 2.389, 6.955], [5.128, 2.088, 9.348], [1.489, 6.59, 11.342], [10.346, 6.828, 7.813], [1.585, 2.335, 8.513], [8.13, 5.674, 8.907], [0.843, 0.742, 12.561], [8.154, 0.775, 11.123], [6.953, 10.384, 11.671], [6.619, 6.899, 6.004], [0.821, 2.046, 13.534], [10.089, 2.285, 10.38], [6.815, 6.5, 11.041], [3.594, 10.123, 8.427], [2.75, 7.057, 6.167], [8.51, 4.394, 11.211], [6.19, 4.21, 10.142], [4.429, 10.254, 10.751], [6.418, 1.572, 5.426], [9.166, 7.465, 5.572], [8.438, 1.97, 12.266], [3.431, 10.082, 6.82], [10.021, 4.987, 6.061], [7.791, 7.989, 6.286], [2.642, 0.963, 6.456], [6.151, 4.342, 5.452], [6.517, 0.387, 7.771], [2.893, 7.446, 11.472], [9.461, 10.388, 10.862], [3.169, 9.705, 9.899], [5.425, 9.932, 11.967], [9.66, 3.036, 7.982], [7.427, 5.194, 10.288], [9.029, 7.041, 8.733], [10.364, 6.546, 6.202], [6.956, 3.012, 5.996], [6.589, 1.735, 8.656], [8.534, 3.008, 5.599], [9.867, 3.431, 6.407], [0.075, 3.364, 12.708], [5.63, 6.759, 12.134], [7.341, 9.453, 5.733], [4.504, 7.938, 23.057], [6.897, 9.687, 21.05], [1.697, 0.937, 23.004], [4.156, 4.133, 17.336], [4.175, 2.688, 21.246], [8.314, 0.934, 21.535], [4.504, 0.938, 23.057], [1.647, 9.689, 21.048], [-1.124, 7.99, 16.804], [2.317, 2.618, 13.496], [2.528, 7.802, 15.628], [1.52, 2.651, 18.981], [1.515, 6.08, 15.359], [5.648, 9.687, 22.634], [8.123, 6.366, 17.236], [7.142, 2.781, 18.792], [3.062, 7.938, 21.53], [8.487, 4.551, 15.07], [1.505, 9.82, 18.893], [2.503, 7.86, 19.286], [3.714, 0.94, 15.474], [4.175, 6.187, 21.245], [1.646, 2.689, 21.048], [-0.745, 0.934, 23.06], [1.646, 6.191, 21.048], [2.921, 4.376, 19.423], [6.945, 4.438, 23.009], [-0.976, 4.723, 17.233], [0.4, 6.185, 22.635], [4.504, 4.439, 23.059], [-1.075, 9.686, 21.247], [2.9, 5.832, 17.246], [5.649, 6.187, 22.635], [0.4, 2.685, 22.635], [8.099, 4.511, 19.4], [5.649, 2.686, 22.636], [-0.746, 4.436, 23.063], [1.695, 4.437, 23.003], [5.36, 2.439, 17.97], [8.201, 8.001, 19.437], [6.896, 2.689, 21.051], [7.01, 6.287, 18.916], [2.848, 9.811, 17.433], [1.696, 7.938, 23.006], [8.312, 7.935, 21.535], [3.063, 4.438, 21.531], [0.377, 1.065, 18.945], [0.333, 4.249, 18.857], [8.023, 8.427, 15.101], [1.634, 5.962, 18.921], [-1.076, 6.185, 21.248], [2.75, 2.646, 17.389], [5.739, 4.964, 18.216], [8.033, 9.628, 17.282], [-1.076, 2.686, 21.25], [4.0, 0.982, 17.414], [-0.252, 7.046, 15.258], [0.588, 4.453, 16.156], [-0.744, 7.935, 23.06], [0.401, 9.684, 22.634], [8.312, 4.435, 21.536], [5.701, 7.834, 18.737], [6.945, 7.938, 23.01], [6.946, 0.936, 23.008], [2.942, 0.944, 19.412], [6.907, 9.534, 18.945], [3.064, 0.939, 21.532], [6.691, 9.783, 15.708], [4.175, 9.688, 21.244], [7.808, 0.941, 19.36], [6.896, 6.19, 21.05], [8.509, 2.82, 17.336], [4.585, 4.004, 15.445], [0.095, 6.569, 17.84], [5.096, 8.628, 15.518], [6.795, 1.154, 15.058], [0.327, 8.727, 12.094], [4.411, 2.293, 13.962], [3.943, 7.94, 17.328], [8.228, 6.421, 14.114], [2.879, 8.514, 12.609], [8.508, 2.494, 15.021], [0.076, 9.272, 17.707], [4.379, 5.469, 14.264], [5.593, 10.24, 17.569], [10.46, 1.675, 14.81], [3.334, 9.449, 14.458], [2.422, 5.444, 13.771], [-1.096, 10.964, 17.974], [2.165, 4.39, 11.841]]}, "run_times": ["melt and quench of 2 cells with the learned potential PET-MAD, 64 runs (162 atoms): 1,920 to 5,790 s each on 4 vCPUs (AMD EPYC, Intel Xeon).", "r²SCAN relaxation, 128 runs (162 atoms): 92 to 1,271 s each on 16 vCPUs (AMD EPYC, Intel Xeon).", "HSE06 single point, 4 runs (162 atoms): 438 to 804 s each on 16 vCPUs (AMD EPYC, Intel Xeon)."]}